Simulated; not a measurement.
{"reaction": "InH2(vinyl) → InH2 + vinyl", "what": "Loss of vinyl from dihydrido(vinyl)indium as a radical, in the gas", "ligands": {"vinyl": "vinyl"}, "about": "Each species is calculated as one uncharged molecule in vacuum, in its lowest form found, whatever its form in a real solid, liquid or vapour. Molecules are chosen to fill series, and some have never been made.", "series": ["Loss of vinyl from MH2(vinyl) as a radical, in the gas", "Loss of X from InH2X as a radical, in the gas", "Loss of vinyl from In(vinyl)Z2 as a radical, in the gas"], "method": {"program": "The DFT code, in Gaussian basis sets, with all electrons and scalar relativity (X2C).", "structures": "Shapes, conformers and spins were searched with the learned potential OrbMol-v2. The lowest few of each spin were then relaxed in PBE0-D3(BJ), which also gave the harmonic vibrations. That used x2c-TZVPPall on C and H, and the energies' basis on other atoms.", "energies": "Single points on those structures, each with a search for lower electronic states, in x2c-TZVPPall (quadruple zeta from K on) with added diffuse functions, and with no counterpoise correction. Open shells are unrestricted, and so is a singlet where that lowers it. Each species has the spin that is lowest in ωB97M-V, which is the main method. ωB97M(2) is a double hybrid.", "CCSD(T)": "On restricted Hartree–Fock orbitals, in x2c-TZVPPall, plus MP2's change on going to x2c-QZVPPall with added diffuse functions. Hf to Hg instead have cc-pwCVTZ-PP and cc-pwCVQZ-PP, with core potentials. The valence is correlated, with any shells just under it, and the rest is frozen. It isn't extrapolated to a complete basis.", "thermal_terms": "An ideal gas at 1 bar, of rigid rotors with PBE0-D3(BJ)'s unscaled harmonic vibrations. The entropy of modes under about 100 cm⁻¹ is damped by Grimme's formula. Only one conformer counts, so entropies and free energies of floppy molecules are rough. All the methods share these terms, and the spin–orbit shift.", "charges_and_bond_orders": "Intrinsic charges and spin populations come from the DFT code's own form of intrinsic atomic orbitals, and bond orders are Wiberg–Mayer indices in similar orbitals.", "spin_orbit_coupling": "Its shift is that of self-consistent two-component PBE0, in a triple-zeta basis with spin–orbit core potentials on heavy atoms. A light degenerate radical has its first-order lowering instead, and a free F, Cl or Br atom has its hydride's shift plus that lowering (an atom's from the DFT code's built-in PBE atom)."}, "check_against_measurements": "This reaction counts as unchecked, as the check had too few cases like it. On 36 measured main-group bond enthalpies (nearly all to H, halogens or alkyls, and none of them to Ga or In), ωB97M-V is off by a mean of 10 kJ/mol (3.1%), and passes the marks that were set beforehand.", "check_of_the_search": "Of 139 random reactions that were searched again, with 2.5 times the effort and other random starts, 0 of 263 species and 2 of 32 saddles came out over 4 kJ/mol lower. The largest fall in a barrier was 41 kJ/mol (13%). The reaction enthalpies moved by a mean of 0.1 kJ/mol (0.04%). That leaves out 1 whose repeat hadn't ended.", "products_less_reactants": {"enthalpy_at_298_K_kJ_per_mol": {"ωB97M-V": 306.1, "PBE0-D3(BJ)": 292.2, "r²SCAN-D4": 275.9, "ωB97M(2)": 309.4, "CCSD(T)": 304.8}, "agreement": "The 5 values agree on its sign. They span 34 kJ/mol, or 11% of ωB97M-V's.", "its_parts_kJ_per_mol": {"ωB97M-V electronic energy": 321.2, "spin–orbit shift": -0.1, "PBE0-D3(BJ) zero-point energy": -19.3, "heating to 298 K": 4.3}, "PBE0-D3(BJ)_entropy_at_298_K_J_per_mol_K": 158, "ωB97M-V_Gibbs_energy_at_1_bar_kJ_per_mol": {"298 K": 259, "500 K": 227, "700 K": 196}, "D3(BJ)_dispersion's_part_of_PBE0's_value_kJ_per_mol": 5.6}, "the_broken_bond_in_PBE0-D3(BJ)": {"ligand": "vinyl", "distances_Å": {"In–C": 2.136}, "bond_order": 0.88, "relaxed_force_constant_N_per_m": 208, "ligand's_intrinsic_charge_e": -0.3, "ligand's_Bader_charge_e": -0.42, "electronic_energy_to_part_the_unrelaxed_fragments_kJ_per_mol": 328, "their_relaxation_afterwards_kJ_per_mol": {"the rest": -1, "the ligand": -20}}, "ceilings_on_the_rate": {"method": "A rough ceiling, as no path was searched: the equilibrium constant, times the rate at which the two products would rejoin if every collision of hard spheres 5 Å across did so, and at most kT/h. A barrier to rejoining, a change of spin or the need to line up makes the real rate lower, perhaps by powers of ten. It's the forward rate alone, in the high-pressure limit, so a small molecule at a reactor's pressure can be far slower, and a surface far faster. The rates aren't checked against measurements, and an error of 10 kJ/mol changes one 8-fold at 300 °C. The methods share their entropies, whose error can be tenfold too, and isn't in the spread.", "200 °C": {"log10_of_the_rate_per_s": {"ωB97M-V": -15.6, "PBE0-D3(BJ)": -14.1, "r²SCAN-D4": -12.3, "ωB97M(2)": -16.0, "CCSD(T)": -15.5}, "spread_across_methods_in_powers_of_ten": 3.7, "in_ωB97M-V": {"set_by": "the products' parting", "ΔH_kJ_per_mol": 305, "log10_of_the_prefactor_of_exp(−ΔH/RT)_per_s": 18.1}}, "300 °C": {"log10_of_the_rate_per_s": {"ωB97M-V": -9.8, "PBE0-D3(BJ)": -8.5, "r²SCAN-D4": -7.0, "ωB97M(2)": -10.1, "CCSD(T)": -9.7}, "spread_across_methods_in_powers_of_ten": 3.1, "in_ωB97M-V": {"set_by": "the products' parting", "ΔH_kJ_per_mol": 305, "log10_of_the_prefactor_of_exp(−ΔH/RT)_per_s": 18.0}}, "400 °C": {"log10_of_the_rate_per_s": {"ωB97M-V": -5.7, "PBE0-D3(BJ)": -4.6, "r²SCAN-D4": -3.3, "ωB97M(2)": -5.9, "CCSD(T)": -5.6}, "spread_across_methods_in_powers_of_ten": 2.6, "in_ωB97M-V": {"set_by": "the products' parting", "ΔH_kJ_per_mol": 304, "log10_of_the_prefactor_of_exp(−ΔH/RT)_per_s": 17.9}}}, "species": [{"species": "InH2(vinyl)", "name": "dihydrido(vinyl)indium", "formula": "C2H5In", "spin": "singlet", "starts_relaxed": {"by the learned potential": 32, "by DFT, until clearly higher": 3}, "in_PBE0-D3(BJ)": {"bonds_to_the_centre": [{"ligand": "H", "count": 2, "distances_Å": {"In–H": 1.725}, "bond_order": 0.93, "relaxed_force_constant_N_per_m": 188, "ligand's_intrinsic_charge_e": -0.18}, {"ligand": "vinyl", "count": 1, "distances_Å": {"In–C": 2.136}, "bond_order": 0.88, "relaxed_force_constant_N_per_m": 208, "ligand's_intrinsic_charge_e": -0.3}], "angles_degrees": {"C–In–H": [116, 122], "H–In–H": [122]}, "centre's_charge_e": {"intrinsic": 0.67, "Bader": 1.16}, "dipole_moment_D": 0.63, "highest_filled_level_eV": -7.6, "orbital_gap_eV": 5.81, "zero_point_energy_kJ_per_mol": 138.9, "entropy_at_298_K_J_per_mol_K": 310, "strongest_harmonic_infrared_bands_[cm⁻¹,km/mol]": [[516, 103], [545, 151], [600, 118], [1799, 215], [1810, 221]], "atoms_Å": "In 0.000 0.000 0.000; H -0.532 1.238 1.077; H 1.396 0.189 -1.003; C -0.606 -2.810 -1.008; C -1.031 -1.863 -0.173; H -1.116 -3.767 -1.111; H 0.274 -2.680 -1.632; H -1.920 -2.073 0.417"}}, {"species": "InH2", "name": "indium dihydride", "formula": "H2In", "spin": "doublet", "⟨S²⟩_in_ωB97M-V": 0.753, "starts_relaxed": {"by the learned potential": 8, "by DFT, until clearly higher": 3}, "in_PBE0-D3(BJ)": {"bonds_to_the_centre": [{"ligand": "H", "count": 2, "distances_Å": {"In–H": 1.758}, "bond_order": 0.94, "relaxed_force_constant_N_per_m": 160, "ligand's_intrinsic_charge_e": -0.17}], "angles_degrees": {"H–In–H": [121]}, "centre's_charge_e": {"intrinsic": 0.35, "Bader": 0.72}, "centre's_intrinsic_spin_population": 0.8, "dipole_moment_D": 0.42, "highest_filled_level_eV": -5.42, "orbital_gap_eV": 2.86, "zero_point_energy_kJ_per_mol": 23.4, "entropy_at_298_K_J_per_mol_K": 234, "strongest_harmonic_infrared_bands_[cm⁻¹,km/mol]": [[605, 144], [1625, 130], [1686, 473]], "atoms_Å": "In 0.000 0.000 0.000; H 0.752 0.451 -1.524; H 0.871 -0.969 1.181"}}, {"species": "vinyl", "name": "vinyl radical", "formula": "C2H3", "smiles": "[CH]=C", "spin": "doublet", "⟨S²⟩_in_ωB97M-V": 0.762}], "run_times": ["search over shapes, conformers and spins, with the learned potential OrbMol-v2, 3 runs (3 to 8 atoms): 9 to 39 s each on 4 vCPUs (AMD EPYC).", "PBE0-D3(BJ) relaxations and vibrations, in the DFT code, 3 runs (3 to 8 atoms): 19 to 200 s each on 4 vCPUs (AMD EPYC).", "single points in four functionals, with PBE0's charges and bond orders, in the DFT code, 3 runs (3 to 8 atoms): 16 to 45 s each on 4 vCPUs (AMD EPYC).", "PBE0 single points without and with spin–orbit coupling, in the DFT code, 3 runs (3 to 8 atoms): 5 to 9 s each on 4 vCPUs (AMD EPYC).", "CCSD(T) in a triple-zeta basis, and MP2 in a quadruple-zeta one, in the DFT code (8 atoms): 19 s on 8 vCPUs (AMD EPYC).", "CCSD(T) in a triple-zeta basis, and MP2 in a quadruple-zeta one, in the DFT code, 2 runs (3 to 5 atoms): 8 to 17 s each on 4 vCPUs (AMD EPYC).", "PBE0-D3(BJ) single points of the two unrelaxed fragments, in the DFT code (3 atoms): 6 s on 4 vCPUs (AMD EPYC)."]}